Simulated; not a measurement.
{"formula": "Hf3NbC2N2", "space_group": "R-3m", "property": "Bader charges", "method": {"name": "r²SCAN, with Bader's analysis of the density", "program": "our DFT code", "known_error": "In our tests on over 100 crystals, our DFT code's and VASP's mean charges of an element differed by 0.01 e in the median, and by about 0.3 e at most, in perchlorates, where our DFT code's match a calculation with all the electrons."}, "notes": ["Sites are numbered by element in the order of the structure's list, and are given only where an element's atoms differ by 0.05 e or more.", "A Bader charge is not an oxidation state: in a salt it's usually smaller, and in an alloy it also counts how the atoms share the space.", "Our own script averages the atoms' charges, and gives any maximum of the density on a bond between two like atoms of a non-metal or metalloid to those atoms.", "Electrons between the atoms, as in an electride, count as an atom's unless the density has a maximum there.", "The values leave out spin–orbit coupling."], "structure": {"cell": {"a": 3.218, "c": 31.453}, "sites": [["Hf", "3a", 0, 0, 0], ["Hf", "6c", 0, 0, 0.2479], ["Nb", "3b", 0, 0, 0.5], ["C", "6c", 0, 0, 0.1253], ["N", "6c", 0, 0, 0.374]], "relaxed_in": "r²SCAN", "starting_structure": "a calculated one, made by putting other elements into a structure from the Materials Project or the Crystallography Open Database and relaxing it with the learned potential PET-OMat"}, "values": {"mean_charges_e": {"Hf": 2.08, "Nb": 1.81, "C": -2.05, "N": -1.97}, "charges_of_unlike_sites_e": {"Hf1": 2.13, "Hf2": 2.05}, "mean_basin_volumes_Å3": {"Hf": 11.0, "Nb": 11.2, "C": 12.5, "N": 12.4}}, "ground_state": {"method": "r²SCAN", "program": "our DFT code", "energy_above_hull_meV_per_atom": 14, "magnetic_order": "none"}, "run_times": {"this_property": ["Our DFT code, r²SCAN single point with Bader charges (8 atoms, 1,024 k-points): 27 s on 4 vCPUs (AMD EPYC)."]}}